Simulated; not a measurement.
{"formula": "NaBa2CeF8", "space_group": "I-4m2", "property": "Bader charges", "method": {"name": "r²SCAN+U (U = 1 eV on Ce), with Bader's analysis of the density", "program": "our DFT code", "known_error": "In our tests on over 100 crystals, our DFT code's and VASP's mean charges of an element differed by 0.01 e in the median, and by about 0.3 e at most, in perchlorates, where our DFT code's match a calculation with all the electrons."}, "notes": ["A Bader charge is not an oxidation state: in a salt it's usually smaller, and in an alloy it also counts how the atoms share the space.", "Our own script averages the atoms' charges, and gives any maximum of the density on a bond between two like atoms of a non-metal or metalloid to those atoms.", "The remaining notes are on the crystal's structure and ground state.", "In our tests on UO₂, CeO₂ and CeF₃, the gap in r²SCAN+U was about 1 to 3 eV too narrow (against the measured gaps in Chen and Kaltsoyannis, J. Phys. Chem. C 126, 11426, 2022; Lukens et al., Chemical Science, 2023; and Itoh et al., Journal of Luminescence, 2009).", "r²SCAN+U can choose the wrong magnetic order, or give one to a crystal that really has none."], "caution": "The crystal's structure or ground state is in some doubt; see the notes after the results.", "structure": {"cell": {"a": 5.958, "c": 11.833}, "sites": [["Na", "2a", 0, 0, 0], ["Ba", "2b", 0, 0, 0.5], ["Ba", "2c", 0, 0.5, 0.25], ["Ce", "2d", 0, 0.5, 0.75], ["F", "16j", 0.2301, 0.262, 0.8693]], "relaxed_in": "r²SCAN+U (U = 1 eV on Ce)", "starting_structure": "a calculated one from the Alexandria database"}, "values": {"mean_charges_e": {"Na": 0.93, "Ba": 1.71, "Ce": 2.35, "F": -0.84}, "mean_basin_volumes_Å3": {"Na": 9.6, "Ba": 23.6, "Ce": 17.6, "F": 16.3}}, "ground_state": {"method": "r²SCAN+U", "program": "our DFT code", "energy_above_hull_meV_per_atom": 48, "magnetic_order": "ferromagnetic", "kind_of_order_is_decided_in_this_method": false}, "notes_on_the_results": {"notes": ["The basins leave out 2% of the cell, where the density is under 0.001 electrons per bohr³.", "The remaining notes are on the crystal's structure and ground state.", "The magnetic order is undecided, since the lowest states are too close to rank with confidence.", "An order of the f orbitals strains the crystal by up to 0.4% and shifts atoms by up to 0.04 Å, which is averaged out in the structure that is given."]}, "run_times": {"this_property": ["Our DFT code, r²SCAN+U single point with Bader charges (12 atoms, 200 k-points, spin-polarised): 57 s on 16 vCPUs (Intel Xeon)."]}}